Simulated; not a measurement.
{"reaction": "MoOBr4 → MoOBr3 + Br", "what": "Loss of Br from tetrabromooxomolybdenum as a radical, in the gas", "about": "Each species is calculated as one uncharged molecule in vacuum, in its lowest form found, whatever its form in a real solid, liquid or vapour. Molecules are chosen to fill series, and some have never been made.", "series": ["Loss of X from Mo(O)X4 as a radical, in the gas"], "method": {"program": "The DFT code, in Gaussian basis sets, with all electrons and scalar relativity (X2C).", "structures": "Shapes, conformers and spins were searched with the learned potential OrbMol-v2. The lowest few of each spin were then relaxed in PBE0-D3(BJ), which also gave the harmonic vibrations. That used x2c-TZVPPall on C and H, and the energies' basis on other atoms.", "energies": "Single points on those structures, each with a search for lower electronic states, in x2c-TZVPPall (quadruple zeta from K on) with added diffuse functions, and with no counterpoise correction. Open shells are unrestricted, and so is a singlet where that lowers it. Each species has the spin that is lowest in ωB97M-V, which is the main method. ωB97M(2) is a double hybrid. Its second-order term can fail badly for a partly filled d shell, above all in the first row.", "CCSD(T)": "On restricted Hartree–Fock orbitals, in x2c-TZVPPall, plus MP2's change on going to x2c-QZVPPall with added diffuse functions. Hf to Hg instead have cc-pwCVTZ-PP and cc-pwCVQZ-PP, with core potentials. The valence is correlated, with any shells just under it, and the rest is frozen. It isn't extrapolated to a complete basis.", "thermal_terms": "An ideal gas at 1 bar, of rigid rotors with PBE0-D3(BJ)'s unscaled harmonic vibrations. The entropy of modes under about 100 cm⁻¹ is damped by Grimme's formula. Only one conformer counts, so entropies and free energies of floppy molecules are rough. All the methods share these terms, and the spin–orbit shift.", "charges_and_bond_orders": "Intrinsic charges and spin populations come from the DFT code's own form of intrinsic atomic orbitals, and bond orders are Wiberg–Mayer indices in similar orbitals.", "spin_orbit_coupling": "Its shift is that of self-consistent two-component PBE0, in a triple-zeta basis with spin–orbit core potentials on heavy atoms. A light degenerate radical has its first-order lowering instead, and a free F, Cl or Br atom has its hydride's shift plus that lowering (an atom's from the DFT code's built-in PBE atom)."}, "check_against_measurements": "On 30 measured transition metals' bond enthalpies (nearly all to F, Cl or methyl, and none of them to Zr or Hf), ωB97M-V is off by a mean of 18 kJ/mol (4.8%), and passes the marks that were set beforehand. Its changes between like molecules are 23% off, and 47 of the 49 clear ones have the right sign. The other methods' mean errors are PBE0-D3(BJ) 3.7%, r²SCAN-D4 6.2%, ωB97M(2) 5.3%, CCSD(T) 3.8% on 25. CCSD(T)'s leaves out 1 case with a free Cu atom or opposed spins, withheld by a rule made after this check showed that such values can be far off.", "check_of_the_search": "Of 139 random reactions that were searched again, with 2.5 times the effort and other random starts, 0 of 263 species and 2 of 32 saddles came out over 4 kJ/mol lower. The largest fall in a barrier was 41 kJ/mol (13%). The reaction enthalpies moved by a mean of 0.1 kJ/mol (0.04%). That leaves out 1 whose repeat hadn't ended.", "doubts": ["Some of these results are doubtful; see the notes after them."], "products_less_reactants": {"enthalpy_at_298_K_kJ_per_mol": {"ωB97M-V": 99.9, "PBE0-D3(BJ)": 133.9, "r²SCAN-D4": 159.5, "ωB97M(2)": 137.2, "CCSD(T)": 128.0}, "agreement": "The 5 values agree on its sign. They span 60 kJ/mol, or 60% of ωB97M-V's.", "its_parts_kJ_per_mol": {"ωB97M-V electronic energy": 116.3, "spin–orbit shift": -14.6, "PBE0-D3(BJ) zero-point energy": -3.3, "heating to 298 K": 1.6}, "PBE0-D3(BJ)_entropy_at_298_K_J_per_mol_K": 155, "ωB97M-V_Gibbs_energy_at_1_bar_kJ_per_mol": {"298 K": 54, "500 K": 22, "700 K": -8}, "D3(BJ)_dispersion's_part_of_PBE0's_value_kJ_per_mol": 11.9}, "the_broken_bond_in_PBE0-D3(BJ)": {"ligand": "Br", "distances_Å": {"Mo–Br": 2.439}, "bond_order": 0.89, "relaxed_force_constant_N_per_m": 161, "ligand's_intrinsic_charge_e": -0.24, "ligand's_Bader_charge_e": -0.38, "electronic_energy_to_part_the_unrelaxed_fragments_kJ_per_mol": 225, "their_relaxation_afterwards_kJ_per_mol": {"the rest": -74, "the ligand": 0}}, "ceilings_on_the_rate": {"method": "A rough ceiling, as no path was searched: the equilibrium constant, times the rate at which the two products would rejoin if every collision of hard spheres 5 Å across did so, and at most kT/h. A barrier to rejoining, a change of spin or the need to line up makes the real rate lower, perhaps by powers of ten. It's the forward rate alone, in the high-pressure limit, so a small molecule at a reactor's pressure can be far slower, and a surface far faster. The rates aren't checked against measurements, and an error of 10 kJ/mol changes one 8-fold at 300 °C. The methods share their entropies, whose error can be tenfold too, and isn't in the spread.", "200 °C": {"log10_of_the_rate_per_s": {"ωB97M-V": 6.7, "PBE0-D3(BJ)": 3.0, "r²SCAN-D4": 0.2, "ωB97M(2)": 2.6, "CCSD(T)": 3.6}, "spread_across_methods_in_powers_of_ten": 6.6, "in_ωB97M-V": {"set_by": "the products' parting", "ΔH_kJ_per_mol": 99, "log10_of_the_prefactor_of_exp(−ΔH/RT)_per_s": 17.7}}, "300 °C": {"log10_of_the_rate_per_s": {"ωB97M-V": 8.6, "PBE0-D3(BJ)": 5.5, "r²SCAN-D4": 3.2, "ωB97M(2)": 5.2, "CCSD(T)": 6.0}, "spread_across_methods_in_powers_of_ten": 5.4, "in_ωB97M-V": {"set_by": "the products' parting", "ΔH_kJ_per_mol": 99, "log10_of_the_prefactor_of_exp(−ΔH/RT)_per_s": 17.6}}, "400 °C": {"log10_of_the_rate_per_s": {"ωB97M-V": 9.9, "PBE0-D3(BJ)": 7.3, "r²SCAN-D4": 5.3, "ωB97M(2)": 7.0, "CCSD(T)": 7.7}, "spread_across_methods_in_powers_of_ten": 4.6, "in_ωB97M-V": {"set_by": "the products' parting", "ΔH_kJ_per_mol": 99, "log10_of_the_prefactor_of_exp(−ΔH/RT)_per_s": 17.6}}}, "species": [{"species": "MoOBr4", "name": "tetrabromooxomolybdenum", "formula": "Br4MoO", "spin": "singlet", "starts_relaxed": {"by the learned potential": 16, "by DFT, until clearly higher": 3}, "in_PBE0-D3(BJ)": {"bonds_to_the_centre": [{"ligand": "O", "count": 1, "distances_Å": {"Mo–O": 1.633}, "bond_order": 2.02, "relaxed_force_constant_N_per_m": 942, "ligand's_intrinsic_charge_e": -0.33}, {"ligand": "Br", "count": 4, "distances_Å": {"Mo–Br": 2.439}, "bond_order": 0.89, "relaxed_force_constant_N_per_m": 161, "ligand's_intrinsic_charge_e": -0.24}], "angles_degrees": {"Br–Mo–Br": [87, 152], "Br–Mo–O": [104]}, "centre's_charge_e": {"intrinsic": 1.3, "Bader": 2.18}, "dipole_moment_D": 0.3, "highest_filled_level_eV": -7.97, "orbital_gap_eV": 2.43, "zero_point_energy_kJ_per_mol": 18.4, "entropy_at_298_K_J_per_mol_K": 423, "strongest_harmonic_infrared_bands_[cm⁻¹,km/mol]": [[229, 10], [256, 1], [306, 281], [1089, 92]], "atoms_Å": "Mo 0.000 0.000 0.000; O -1.100 -0.859 -0.847; Br 2.135 -1.019 -0.592; Br 0.615 1.818 -1.506; Br -1.334 1.645 1.208; Br 0.180 -1.197 2.117"}}, {"species": "MoOBr3", "name": "tribromooxomolybdenum", "formula": "Br3MoO", "spin": "doublet", "⟨S²⟩_in_ωB97M-V": 0.756, "starts_relaxed": {"by the learned potential": 16, "by DFT, until clearly higher": 5}, "in_PBE0-D3(BJ)": {"bonds_to_the_centre": [{"ligand": "O", "count": 1, "distances_Å": {"Mo–O": 1.641}, "bond_order": 2.02, "relaxed_force_constant_N_per_m": 911, "ligand's_intrinsic_charge_e": -0.4}, {"ligand": "Br", "count": 3, "distances_Å": {"Mo–Br": 2.392}, "bond_order": 0.94, "relaxed_force_constant_N_per_m": 227, "ligand's_intrinsic_charge_e": -0.29}], "angles_degrees": {"Br–Mo–Br": [103, 115], "Br–Mo–O": [104, 115]}, "centre's_charge_e": {"intrinsic": 1.23, "Bader": 1.99}, "centre's_intrinsic_spin_population": 0.85, "dipole_moment_D": 0.83, "highest_filled_level_eV": -7.02, "orbital_gap_eV": 2.8, "zero_point_energy_kJ_per_mol": 15.1, "entropy_at_298_K_J_per_mol_K": 403, "strongest_harmonic_infrared_bands_[cm⁻¹,km/mol]": [[135, 6], [206, 1], [269, 5], [323, 139], [1072, 164]], "atoms_Å": "Mo 0.000 0.000 0.000; O 0.386 -1.407 -0.751; Br -2.345 0.387 0.268; Br 0.644 1.693 -1.561; Br 1.335 0.512 1.918"}}, {"species": "Br", "name": "bromine atom", "formula": "Br", "smiles": "[Br]", "spin": "doublet", "⟨S²⟩_in_ωB97M-V": 0.752}], "notes_on_the_results": {"doubts": ["ωB97M-V's reaction energy is 28 kJ/mol below CCSD(T)'s 144 (both electronic), so the main value is unsure."]}, "run_times": ["search over shapes, conformers and spins, with the learned potential OrbMol-v2, 2 runs (5 to 6 atoms): 20 to 25 s each on 4 vCPUs (AMD EPYC).", "PBE0-D3(BJ) relaxations and vibrations, in the DFT code (6 atoms): 777 s on 8 vCPUs (AMD EPYC).", "single points in four functionals, with PBE0's charges and bond orders, in the DFT code (6 atoms): 243 s on 8 vCPUs (AMD EPYC).", "PBE0-D3(BJ) relaxations and vibrations, in the DFT code, 2 runs (1 to 5 atoms): 7 to 3,695 s each on 4 vCPUs (AMD EPYC, Intel Xeon).", "single points in four functionals, with PBE0's charges and bond orders, in the DFT code, 2 runs (1 to 5 atoms): 12 to 218 s each on 4 vCPUs (AMD EPYC, Intel Xeon).", "PBE0 single points without and with spin–orbit coupling, in the DFT code, 3 runs (2 to 6 atoms): 3 to 107 s each on 4 vCPUs (AMD EPYC).", "CCSD(T) in a triple-zeta basis, and MP2 in a quadruple-zeta one, in the DFT code, 2 runs (5 to 6 atoms): 155 to 678 s each on 16 vCPUs (AMD EPYC).", "CCSD(T) in a triple-zeta basis, and MP2 in a quadruple-zeta one, in the DFT code (1 atoms): 4 s on 4 vCPUs (AMD EPYC).", "PBE0-D3(BJ) single points of the two unrelaxed fragments, in the DFT code (5 atoms): 20 s on 4 vCPUs (AMD EPYC)."]}